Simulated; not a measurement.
{"formula": "NaIn2AlCl6", "space_group": "P-3m1", "property": "effective masses", "method": {"name": "r²SCAN+rVV10 without spin–orbit coupling or phonons, as the bare bands' conductivity masses, averaged over each edge's carriers at 300 K", "program": "The DFT code and BoltzTraP2 26.3.1", "known_error": "In our tests against HSE06 with spin–orbit coupling, r²SCAN's mean masses were 8% off for the electrons of 12 semiconductors and 13% off for the holes of nine, which were mostly too light."}, "notes": ["A carrier's mass is the harmonic mean over directions.", "The distance to the next band is the least at one k-point, among the states within 0.1 eV of the edge.", "Spin–orbit coupling on its heavy atoms can change the masses markedly.", "The remaining notes are on the crystal's structure and ground state.", "The gap of a halide in r²SCAN+rVV10 is typically 25 to 35% too narrow, by our tests."], "values": {"electron_mass_mₑ": 0.61, "electron_masses_by_direction_mₑ": {"in the ab plane": 0.43, "along c": 5.4}, "electron_density_of_states_mass_mₑ": 1.9, "effective_density_of_conduction_states_at_300_K_per_cm3": 6.8e+19, "conduction_bottom_at": "M", "distance_to_the_next_conduction_band_eV": 0.42, "hole_mass_mₑ": 1.5, "hole_masses_by_direction_mₑ": {"in the ab plane": 1.0, "along c": 36}, "hole_density_of_states_mass_mₑ": 7.9, "effective_density_of_valence_states_at_300_K_per_cm3": 5.6e+20, "valence_top_at": "M", "distance_to_the_next_valence_band_eV": 0.0}, "structure": {"cell": {"a": 6.872, "c": 6.59}, "sites": [["Na", "1a", 0, 0, 0], ["In", "2d", "1/3", "2/3", 0.3472], ["Al", "1b", 0, 0, 0.5], ["Cl", "6i", 0.1603, 0.8397, 0.704]], "relaxed_in": "r²SCAN+rVV10", "starting_structure": "a calculated one from the Alexandria database"}, "ground_state": {"method": "r²SCAN+rVV10", "program": "dft", "energy_above_hull_meV_per_atom": 38, "magnetic_order": "none"}, "run_times": {"this_property": ["r²SCAN+rVV10 single point with band energies (10 atoms, 48 k-points, bands at 27 k-points): 19 s on 4 vCPUs (Intel Xeon).", "r²SCAN+rVV10 single point with band energies, 5 runs (10 atoms, 48 k-points): from 7 s (bands at 255 k-points) to 15 s (bands at 320 k-points) on 16 vCPUs, summing to 55 s.", "BoltzTraP2, band interpolation and Boltzmann transport (10 atoms, 3 bands, 666 irreducible k-points): 15 s on 4 vCPUs (AMD EPYC).", "Together these used 17 vCPU-minutes."]}}